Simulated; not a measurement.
{"step": "the O vacancy + H₂ → 2 H on its cations", "site": "a vacancy of O", "place": "0.1 Å into the amorphous SiO₂ from interface 2, amorphous InGaZnO₄ over amorphous SiO₂", "stack": "amorphous SiO₂ on amorphous InGaZnO₄", "series": ["the reactions of one O vacancy (at O180, a vacancy of O) in a stack of amorphous SiO₂ on amorphous InGaZnO₄, by the reagent", "the step the O vacancy + H₂ → 2 H on its cations, at the O vacancy of amorphous SiO₂ in a stack of amorphous SiO₂ on amorphous InGaZnO₄, by its depth at interface 2, amorphous InGaZnO₄ over amorphous SiO₂"], "model": "The clean cell has 245 atoms and is 11.0 × 11.0 Å in the plane. It repeats 14 Å of amorphous InGaZnO₄ and 12 Å of amorphous SiO₂, with no vacuum. The periodic stack has 14 Å of amorphous InGaZnO₄ and 12 Å of amorphous SiO₂, with two abrupt interfaces and no hydrogen. Both glasses were melted and quenched together, with walls to keep their cations from mixing, on the learned potential NEP89, and then annealed on the learned potential PET-MAD, while a restraint kept the layers from polarising along the normal. This one was chosen from 8 that r²SCAN relaxed, by their energies, gaps, built-in fields and odd coordinations. r²SCAN aged it by keeping whichever of 644 local disturbances lowered it, and relaxed its atoms and its period at a fixed area. The disorder of so small a cell leaves a built-in field of about 0.6 V/nm in the amorphous SiO₂, in r²SCAN. It is one model of many possible local structures.", "method": "Plane-wave PAW DFT in our DFT code, with waves that fade out about a cutoff of 510 eV and end at 561, the one k-point (¼, ¼, ¼) and 0.01 eV of Gaussian smearing. A model of springs sketched routes for this step, with its possible partners and the sides from which they meet. A learned potential followed those, and proposed 2 routes. The meta-GGA r²SCAN took a single point at each one's top, and relaxed the ends of each, with all atoms free in a fixed lattice. It ran a climbing-image nudged elastic band of five inner images on 2 of them, and the one with about the lowest top is given, with a preference for the named bonds and for low ends. The screened hybrid HSE06 then relaxed that route's ends and band again. The values in the double range-separated hybrid HISS are single points on HSE06's structures. The values in r²SCAN+rVV10 and the GGA RPBE are single points on r²SCAN's structures. The periodic images of each stage's fitted dipole are removed by this study's own model of layered dielectrics. Every functional's start, top and end were solved with a search for lower electronic states. This is one step at one site of one model, and another mechanism can be lower. The energies have no vibrations, tunnelling or temperature.", "known_errors": "Against 10 measured activation energies of H₂'s reaction with dangling bonds and of the H's loss, with zero-point terms, HSE06 was 0.35 eV off on average (16% of their size). That missed our marks, but beat predicting no change between like cases. The others' mean misses were: HISS 0.36 eV (17%), r²SCAN 0.39 eV (18%). At the Si and Ge of a channel, its barriers counted from H₂ in the gas were on average 0.33 eV too low (21%), and its energies to free an H atom 0.48 eV too high (18%). Some of the measured barriers count from H₂ dissolved in the oxide, which could move that first error by 0.1 eV (6%) either way. Those are all in Si, SiGe, SiC or SiO₂, and no other material's, passivant's or step's energy was checked. In 162 cases drawn at random, a wider search from another seed found a top over 0.1 eV lower in r²SCAN for 11, by up to 1.05 eV (65% of its barrier). In 124 cases, VASP's r²SCAN barrier on the same structures differed by 0.01 eV on average (0.9%). A site alone was relaxed once from the clean stack's structure, with no search for lower forms. ", "notes": ["The two paths differ in whether In34–O103 changes, so some of the functionals' spread may come from that."], "conventions": "The reaction energy is the end's less the start's. Each is this route's own local minimum, with the reactants or the products side by side, and their lowest form can lie well under it. Atoms keep their numbers in the clean stack, but for added ones and the site's own H, which follow those, and z runs across the layers. Each near atom is given in one periodic image, so a bond may cross the cell's edge. An IAO charge is an atom's charge in our DFT code's intrinsic atomic orbitals.", "bonds_in_HSE06": {"broken": ["Ga6–O213", "In39–Si170", "Zn51–O201", "H246–H247"], "formed": ["In34–H247", "In39–H247", "Si170–H246"]}, "barrier_eV": {"HSE06": 1.36, "HISS": 1.39, "r²SCAN": 1.35, "r²SCAN+rVV10": 1.36, "RPBE": 1.23}, "reverse_barrier_eV": {"HSE06": 2.23, "HISS": 2.42, "r²SCAN": 2.25, "r²SCAN+rVV10": 2.25, "RPBE": 1.96}, "reaction_energy_eV": {"HSE06": -0.87, "HISS": -1.03, "r²SCAN": -0.9, "r²SCAN+rVV10": -0.89, "RPBE": -0.73}, "eV over the neutral site alone and H₂ in the gas": {"start": {"HSE06": 0.5, "HISS": 0.41, "r²SCAN": 0.45, "r²SCAN+rVV10": 0.35, "RPBE": 0.9}, "top": {"HSE06": 1.85, "HISS": 1.81, "r²SCAN": 1.8, "r²SCAN+rVV10": 1.72, "RPBE": 2.13}, "end": {"HSE06": -0.38, "HISS": -0.62, "r²SCAN": -0.45, "r²SCAN+rVV10": -0.54, "RPBE": 0.16}}, "agreement_of_the_functionals": {"spread_of_the_barrier": "0.16 eV, or 12% of HSE06's barrier", "all_give_the_reaction_energy_one_sign": true}, "paths": {"HSE06": {"distance_along_it_angstrom": [0.0, 1.98, 3.61, 5.7, 7.22, 8.75, 10.56], "uncorrected_energy_eV": [0.0, 0.18, 0.51, 1.37, 0.3, -0.57, -0.88], "lengths_angstrom": {"Ga6–O213": [2.2, 2.67, 2.94, 2.99, 2.98, 2.95, 2.69], "In34–H246": [2.33, 2.32, 2.27, 2.5, 3.09, 3.15, 3.35], "In34–H247": [2.35, 2.35, 2.26, 2.53, 2.8, 2.23, 1.95], "In39–Si170": [2.78, 2.87, 3.28, 4.01, 4.01, 3.89, 3.58], "In39–H247": [2.83, 2.8, 2.69, 2.32, 1.7, 1.77, 1.9], "Zn51–O201": [2.13, 2.88, 3.18, 3.2, 3.16, 3.13, 2.92], "Si170–H246": [2.84, 2.89, 2.8, 2.0, 1.46, 1.48, 1.49], "H246–H247": [0.75, 0.75, 0.76, 0.78, 1.43, 2.21, 2.29]}}, "r²SCAN": {"distance_along_it_angstrom": [0.0, 1.76, 3.49, 5.26, 6.85, 8.37, 10.01], "uncorrected_energy_eV": [0.0, 0.13, 0.55, 1.36, 0.16, -0.64, -0.9], "lengths_angstrom": {"Ga6–O213": [2.25, 2.66, 2.95, 2.95, 2.93, 2.92, 2.7], "In34–O103": [2.79, 2.48, 2.49, 2.61, 2.47, 2.43, 2.45], "In34–H246": [2.3, 2.32, 2.27, 2.53, 3.0, 3.13, 3.36], "In34–H247": [2.33, 2.35, 2.22, 2.52, 2.67, 2.16, 1.93], "In39–Si170": [2.78, 2.86, 3.45, 4.02, 4.08, 3.83, 3.49], "In39–H247": [2.83, 2.8, 2.62, 2.29, 1.7, 1.78, 1.89], "Zn51–O201": [2.16, 2.88, 3.21, 3.18, 3.13, 3.16, 3.11], "Si170–H246": [2.84, 2.88, 2.74, 1.94, 1.46, 1.48, 1.5], "H246–H247": [0.75, 0.75, 0.76, 0.78, 1.56, 2.27, 2.33]}}}, "hydrogen's_vibrations_in_r²SCAN": {"moving_atoms_with_all_others_held": ["H246", "H247"], "harmonic_modes_per_cm": {"start": [386, 447, 601, 665, 829, 4205], "top": ["430i", 523, 606, 765, 1083, 3622], "end": [705, 831, 983, 1187, 1240, 2070], "H₂ in the gas": [4437]}, "zero_point_energy_to_add_eV": {"barrier": {"H": -0.033, "D": -0.023}, "top_over_H₂_in_the_gas": {"H": 0.13, "D": 0.09}, "reverse_barrier": {"H": -0.026, "D": -0.018}, "reaction_energy": {"H": -0.007, "D": -0.005}}}, "rates": {"about": "Estimates as (kT/h) exp(−barrier/kT), with any zero-point term above, and with no entropy or tunnelling. They are for atoms that already lie as at that end, so the supply of a reactant isn't in them. A barrier under 0.15 eV has none, nor has a path with no top between its ends, or an end that is held or that lies over a dip. The isotope ratio is from the harmonic partition functions of the modes above. An error of 0.1 eV is a factor of 18 at 125 °C, and of 6 at 400 °C.", "forward at 125 °C": {"log10_per_second": {"HSE06": -3.9, "HISS": -4.3, "r²SCAN": -3.8, "r²SCAN+rVV10": -3.9, "RPBE": -2.2}, "spread_in_decades": 2.1, "rate_over_that_with_D_for_every_moving_H": 1.7}, "forward at 400 °C": {"log10_per_second": {"HSE06": 3.2, "HISS": 3.0, "r²SCAN": 3.3, "r²SCAN+rVV10": 3.2, "RPBE": 4.2}, "spread_in_decades": 1.2, "rate_over_that_with_D_for_every_moving_H": 1.6}, "reverse at 125 °C": {"log10_per_second": {"HSE06": -15.0, "HISS": -17.4, "r²SCAN": -15.2, "r²SCAN+rVV10": -15.2, "RPBE": -11.6}, "spread_in_decades": 5.8, "rate_over_that_with_D_for_every_moving_H": 1.1}, "reverse at 400 °C": {"log10_per_second": {"HSE06": -3.4, "HISS": -4.8, "r²SCAN": -3.5, "r²SCAN+rVV10": -3.5, "RPBE": -1.3}, "spread_in_decades": 3.5, "rate_over_that_with_D_for_every_moving_H": 1.1}}, "electrons_in_HSE06": {"gap of amorphous InGaZnO₄, eV": 2.62, "start": {"iao_charges": {"H246": 0.1, "H247": -0.03, "Si170": 1.41, "In39": 0.75, "In34": 1.27}, "localised orbitals over the valence edge of amorphous InGaZnO₄": [{"eV": 0.3, "spin": "both", "filling": 1.0, "largest_shares": {"In39": 0.22, "Si170": 0.22, "O124": 0.09, "O92": 0.07}}]}, "top": {"iao_charges": {"H246": 0.02, "H247": 0.01, "Si170": 1.82, "In39": 0.47, "In34": 1.24}, "localised orbitals over the valence edge of amorphous InGaZnO₄": [{"eV": 1.37, "spin": "both", "filling": 1.0, "largest_shares": {"In39": 0.41, "H247": 0.11, "O92": 0.09, "O117": 0.09}}, {"eV": 4.15, "spin": "both", "filling": 0.0, "largest_shares": {"In34": 0.12, "O92": 0.06, "H247": 0.06, "In39": 0.04}}]}, "end": {"iao_charges": {"H246": -0.25, "H247": -0.2, "Si170": 1.59, "In39": 1.14, "In34": 1.22}, "localised orbitals over the valence edge of amorphous InGaZnO₄": [{"eV": 4.66, "spin": "both", "filling": 0.0, "largest_shares": {"In39": 0.14, "H247": 0.08, "In34": 0.08, "O92": 0.06}}]}}, "ends_in_HSE06": {"start": [{"atom": "H246", "bonds_angstrom": {"H247": 0.754}}, {"atom": "H247", "bonds_angstrom": {"H246": 0.754}}, {"atom": "Si170", "bonds_angstrom": {"O124": 1.629, "O198": 1.639, "O94": 1.646, "In39": 2.777}, "bond_angles_degrees": [94.5, 104.5, 107.6, 114.7, 115.5, 118.8]}, {"atom": "In39", "bonds_angstrom": {"O117": 2.135, "O92": 2.226, "O228": 2.276, "O90": 2.366, "Si170": 2.777}}, {"atom": "In34", "bonds_angstrom": {"O210": 1.99, "O92": 2.044, "O199": 2.138, "O185": 2.141}, "bond_angles_degrees": [88.0, 88.8, 95.9, 103.6, 125.3, 161.3]}], "end": [{"atom": "H246", "bonds_angstrom": {"Si170": 1.491}}, {"atom": "H247", "bonds_angstrom": {"In39": 1.898, "In34": 1.946}, "bond_angles_degrees": [108.9]}, {"atom": "Si170", "bonds_angstrom": {"H246": 1.491, "O124": 1.627, "O198": 1.627, "O94": 1.631}, "bond_angles_degrees": [103.6, 106.1, 106.6, 107.0, 115.2, 117.1]}, {"atom": "In39", "bonds_angstrom": {"H247": 1.898, "O92": 2.118, "O117": 2.14, "O228": 2.145, "O90": 2.214}}, {"atom": "In34", "bonds_angstrom": {"H247": 1.946, "O210": 2.013, "O92": 2.166, "O185": 2.187, "O199": 2.188}}]}, "near_atoms_in_HSE06_angstrom": {"start": {"H247": [0.83, -0.32, -1.28], "H246": [0.75, 0.37, -1.59], "Si170": [-1.39, -0.35, 0.13], "In39": [0.82, -1.65, 1.21], "O124": [-1.71, -1.52, -0.95], "In34": [2.65, 0.83, -0.33], "O94": [-1.19, 1.16, -0.5], "O92": [2.47, -0.17, 1.44], "O103": [0.49, 2.71, 0.69], "O198": [-2.7, -0.31, 1.1], "O120": [0.22, -2.21, -2.49], "Si160": [-1.21, -2.76, -1.9], "O210": [2.2, 1.89, -1.96], "Si153": [-1.07, 2.68, 0.17], "O199": [3.74, -0.84, -1.11], "Zn51": [0.46, 1.73, 3.22], "O213": [-2.19, 2.64, 1.35], "O201": [-1.45, 0.78, 3.34], "Si145": [0.91, -1.34, -3.71], "O117": [0.17, -2.24, 3.16], "O91": [-0.04, -0.08, -4.04], "O228": [2.5, -3.0, 0.48], "O239": [2.35, -0.75, -3.29], "Zn57": [-0.49, -0.69, 4.25], "Ga8": [2.03, 3.55, 1.26], "O185": [3.51, 2.46, 0.76], "Ga6": [-3.24, 1.04, 2.43], "Zn42": [-3.81, -1.96, 1.16], "Si158": [3.86, -0.8, -2.74], "O90": [0.34, -3.96, 1.06], "Si155": [1.68, -4.41, 0.3], "Si156": [5.2, 2.47, 0.64], "O195": [5.38, 1.8, -0.84]}, "top, those over 0.1 Å from the start": {"H247": [0.0, 0.0, 0.0], "H246": [-0.11, 0.67, -0.37], "Si170": [-2.09, 0.39, -0.43], "In39": [0.86, -1.82, 1.16], "O124": [-1.87, -0.9, -1.31], "In34": [2.38, 0.85, -0.21], "O94": [-1.61, 1.84, -0.89], "O92": [2.26, 0.25, 1.78], "O103": [0.64, 2.82, 0.31], "O198": [-2.99, 0.09, 0.83], "O120": [0.21, -1.93, -2.44], "Si160": [-1.26, -2.35, -1.9], "O210": [2.01, 1.63, -2.01], "Si153": [-0.95, 3.15, 0.01], "O199": [3.41, -0.84, -1.0], "Zn51": [1.12, 1.42, 3.2], "O213": [-1.87, 3.02, 1.29], "O201": [-1.91, 0.38, 3.35], "Si145": [0.88, -1.2, -3.76], "O117": [0.19, -2.55, 3.15], "O91": [-0.07, 0.04, -4.12], "O228": [2.52, -3.23, 0.62], "O239": [2.35, -0.66, -3.43], "Zn57": [-0.58, -0.9, 4.08], "Ga8": [2.15, 3.52, 1.18], "O185": [3.58, 2.44, 0.52], "Ga6": [-3.57, 0.93, 2.59], "Zn42": [-3.97, -1.91, 1.17], "Si158": [3.71, -0.85, -2.62], "O90": [0.45, -4.79, 0.96], "Si155": [1.85, -4.67, 0.25], "O195": [5.67, 1.67, -0.79]}, "end, those over 0.1 Å from the start": {"H247": [0.98, -0.83, -0.32], "H246": [-0.65, -0.29, 1.19], "Si170": [-1.68, -0.1, 0.13], "In39": [1.23, -1.87, 1.25], "O124": [-1.63, -1.45, -0.78], "In34": [2.2, 0.68, -0.27], "O94": [-1.32, 1.28, -0.65], "O92": [2.41, -0.18, 1.71], "O103": [0.61, 2.57, 0.51], "O198": [-3.09, -0.15, 0.95], "Si160": [-1.22, -2.63, -1.83], "O210": [2.04, 1.7, -2.0], "Si153": [-0.98, 2.74, 0.08], "O199": [3.68, -0.77, -0.97], "Zn51": [0.81, 1.7, 3.4], "O213": [-2.03, 2.76, 1.29], "O201": [-1.87, 0.53, 3.4], "O117": [0.19, -2.32, 3.06], "O228": [2.74, -3.17, 0.47], "Zn57": [-0.61, -0.78, 4.1], "Ga8": [2.11, 3.44, 1.16], "O185": [3.44, 2.27, 0.58], "Ga6": [-3.55, 0.92, 2.52], "Si158": [3.83, -0.82, -2.59], "O90": [0.5, -3.94, 0.99], "Si155": [1.81, -4.5, 0.23], "Si156": [5.12, 2.34, 0.62], "O195": [5.58, 1.71, -0.8]}}, "other_routes_in_r²SCAN": ["Its top lies 0.77 eV under the given one's, and in it Si170–H247 also breaks, O201–H246 also breaks and H246–H247 doesn't change as named."], "run_times": ["r²SCAN relaxation in our DFT code (245 atoms): 102 s on 16 vCPUs (AMD EPYC).", "r²SCAN single point with a search for lower states in our DFT code, 5 runs (244 to 246 atoms): 120 to 226 s each on 16 vCPUs (AMD EPYC, Intel Xeon).", "sketches of the reaction's routes from a model of springs: 5 s on 2 vCPUs (AMD EPYC).", "searches for saddles and their ends with a learned potential, and not DFT (246 atoms): 74 s on one shared H100.", "r²SCAN single point in our DFT code, 2 runs (246 atoms): 37 to 43 s each on 16 vCPUs (AMD EPYC).", "r²SCAN relaxation of a reaction's end in our DFT code, 5 runs (244 to 246 atoms): 140 to 246 s each on 16 vCPUs (AMD EPYC, Intel Xeon).", "r²SCAN elastic band in our DFT code, 2 runs (246 atoms): 1,186 to 3,428 s each on 16 vCPUs (AMD EPYC, Intel Xeon).", "HSE06 relaxation in our DFT code (245 atoms): 22 s on one H200.", "HSE06 single point with a search for lower states in our DFT code, 5 runs (244 to 246 atoms): 34 to 39 s each on one H200.", "HSE06 relaxation of a reaction's end in our DFT code, 3 runs (244 to 246 atoms): 18 to 23 s each on one H200.", "HSE06 elastic band in our DFT code (246 atoms): 154 s on one H200.", "HISS single point with a search for lower states in our DFT code, 5 runs (244 to 246 atoms): 49 to 79 s each on one H200.", "RPBE single point with a search for lower states in our DFT code, 5 runs (244 to 246 atoms): 87 to 176 s each on 16 vCPUs (AMD EPYC, Intel Xeon).", "r²SCAN+rVV10 single point with a search for lower states in our DFT code, 5 runs (244 to 246 atoms): 108 to 184 s each on 16 vCPUs (AMD EPYC, Intel Xeon).", "r²SCAN displacements of hydrogen in our DFT code, 3 runs (246 atoms): 264 to 347 s each on 16 vCPUs (AMD EPYC, Intel Xeon)."]}